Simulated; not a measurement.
{"formula": "Cu2PdO4", "space_group": "C2/m", "property": "magnetocrystalline anisotropy and orbital moments", "method": {"name": "r²SCAN with spin–orbit coupling, by second variation with a local stand-in for r²SCAN's exchange–correlation kernel in the spins' response", "program": "dft", "known_error": "On insulators with first-row d³ or high-spin d⁵ ions in our tests, it missed the measured anisotropy by up to 0.35 meV per magnetic atom."}, "notes": ["The finest k-mesh has 2,048 points, with 91 empty bands and a smearing of 0.1 eV.", "An element's sites are numbered as they come in the structure.", "The remaining notes are on the crystal's structure and ground state.", "In our tests on ten oxides and oxychlorides of divalent Cu, the gap in r²SCAN with a U missed measured ones by 0.4 eV on average, and was from 1.0 too narrow to 0.4 too wide.", "r²SCAN+U can choose the wrong magnetic order, or give one to a crystal that really has none.", "Where Cu is beyond divalent, the gap and the moments can be false: r²SCAN with a U gave both to LaCuO₃, whose films are paramagnetic metals (Wang et al., arXiv:2504.07369, 2025)."], "caution": "Some of these results are doubtful; see the notes after them.", "structure": {"cell": {"a": 10.438, "b": 3.191, "c": 4.913, "beta": 112.81}, "sites": [["Cu", "4i", 0.302, 0, 0.3249], ["Pd", "2a", 0, 0, 0], ["O", "4i", 0.1392, 0, 0.4164], ["O", "4i", 0.3933, 0, 0.065]], "relaxed_in": "r²SCAN+U (U = 3 eV on Cu)", "starting_structure": "a calculated one from the Alexandria database"}, "values": {"anisotropy_constant_MJ_per_m3": null}, "ground_state": {"method": "r²SCAN+U", "program": "dft", "energy_above_hull_meV_per_atom": 104, "magnetic_order": "antiferromagnetic"}, "notes_on_the_results": {"notes": ["None of the figures below is given as a value, since r²SCAN loses the gap that the crystal has in its ground state.", "Spin–orbit coupling is added to the collinear state by second variation. In r²SCAN the spin moments within atomic spheres are Cu ±0.58, O1 ±0.25, O2 ±0.12 μB. This calculation leaves out the U, so its moments and gap differ from the ground state's.", "The easiest direction comes out as [201]. Spins along b cost 0.089 meV per magnetic atom more, and along [0.08 0 1], the hardest, 0.121. The barrier between the first two is K = 0.379 MJ/m³, to within about 0.028 from the k-points and their smearing.", "Orbital moments within atomic spheres, in second variation, with the spins along [201] and then along b, and positive where parallel to the atom's spin: Cu 0.024 and 0.053 μB.", "In the calculated order, spins are parallel out to 3.35 Å, and opposed in all of the Cu–Cu pairs at 3.81 Å and in none at 4.91 Å. The real crystal's pattern can be another."]}, "run_times": {"this_property": ["r²SCAN single point with force-theorem magnetic anisotropy, 3 runs (14 atoms, spin-polarised): from 27 s (120 k-points) to 10 min (256 k-points, 2,048-point k-mesh for the non-self-consistent bands) on 16 vCPUs (AMD EPYC), summing to 11 min.", "pymatgen, Ewald sums of magnetic dipoles: 2 s on 4 vCPUs (AMD EPYC).", "Together these used 3.0 vCPU-hours."]}}